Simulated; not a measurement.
{"material": "amorphous Zr₁O₁.₂₂N₀.₅₂ on 4H-SiC", "family": "amorphous insulators on GaN and silicon carbide", "design": {"channel": "4H-SiC", "host": "Zr", "guest": "Zr", "share": 0.3, "nitrogen": 0.3}, "what": "one periodic stack of amorphous Zr₁O₁.₂₂N₀.₅₂ and 4H-SiC(0001), with two interfaces", "formula": "Zr36C120H24N22O51Si120", "method": "Quenched from the melt with the learned potential PET-MAD, and partly relaxed in r²SCAN with the channel's inner planes held. The barriers use this stack's line-up, HSE06 edges for the channel, and dielectric-dependent PBE0 edges for the vibrating glass. The channel is two mirrored halves, whose backs are capped with hydrogen and face each other across a gap.", "check_against_measurements": {"summary": "Barriers for holes were compared with 18 photoemission values from three groups, mostly of simple oxides on GaN. A change of insulator within one group's values was 0.63 eV off, against 1.03 eV for predicting no change, but among the metal oxides alone it was hardly better than predicting no change. Barriers for electrons failed the same check (1.6 eV off, no better than no change), and oxynitrides, the interface's own dipole and the other properties are unchecked.", "properties": {"barrier for holes": {"bar": "missed, with an error in a change of 0.63 eV, where 0.5 was allowed and predicting no change gives 1.03", "least_change_taken_as_resolved": "0.65 eV"}}, "failed": {"barrier for electrons": "an error in a change of 1.63 eV, against a bar of 0.50 and 1.60 for predicting no change"}}, "known_limit": "Against 12 measured cases on GaN and SiC, ten of this method's conduction edges were within about 0.8 eV, as often high as low. MgO's was about 3 eV too low, and that of an oxide of Al and Ti 1.5 eV too high. So a change in the barrier for electrons between insulators was no better than predicting none.", "caveats": ["By our own rule, a cell is partly crystallised if its cations' strongest Bragg peak is over half a perfect crystal's. Glassy ones have 0.15 to 0.4 of it, and some lie between.", "The hybrid's gaps of these glasses can miss those of real films by about 2 eV either way. Silica's is 9.9 eV against a measured 8.9 (Afanas'ev and Stesmans, 2000), and MgO's barriers on GaN are 2.3 eV for holes and 0.1 for electrons, against a measured 1.2 and 2.8 (Supardan and colleagues, 2019)."], "quench_ps": 13.8, "partly_crystallised": false, "strongest_bragg_peak_of_the_cations": 0.331, "barriers_ev": {"electrons": -0.401, "holes": 1.205}, "r2scan_gap_at_one_k_point_ev": 2.163, "largest_force_left_ev_angstrom": 0.098, "structure_from_learned_potential": {"lattice_angstrom": [[9.228, 5.328, 0.0], [-9.228, 5.328, 0.0], [0.0, 0.0, 44.293]], "sites_fractional": [["Si", 0.0023, 0.5015, 0.6173], ["Si", 0.1682, 0.8394, 0.6193], ["Si", 0.9989, 0.003, 0.6171], ["Si", 0.1662, 0.3377, 0.6185], ["Si", 0.3341, 0.6733, 0.6195], ["Si", 0.3335, 0.1743, 0.6197], ["Si", 0.4984, 0.5044, 0.6178], ["Si", 0.6705, 0.8328, 0.6178], ["Si", 0.4995, 0.0044, 0.6211], ["Si", 0.6708, 0.3378, 0.6185], ["Si", 0.8355, 0.666, 0.6191], ["Si", 0.8325, 0.1614, 0.6203], ["C", 0.1684, 0.6724, 0.6047], ["C", 0.3345, 0.0054, 0.6055], ["C", 0.1669, 0.1703, 0.6044], ["C", 0.3326, 0.5054, 0.6045], ["C", 0.5028, 0.8383, 0.606], ["C", 0.5018, 0.3374, 0.605], ["C", 0.6687, 0.6658, 0.6041], ["C", 0.8333, 0.9997, 0.6032], ["C", 0.667, 0.1677, 0.606], ["C", 0.8354, 0.5019, 0.604], ["C", 0.0005, 0.8349, 0.6051], ["C", 0.9977, 0.3317, 0.6048], ["Si", 0.1673, 0.6681, 0.562], ["Si", 0.3337, 0.001, 0.5624], ["Si", 0.1668, 0.1673, 0.5619], ["Si", 0.3331, 0.5012, 0.5619], ["Si", 0.5004, 0.8346, 0.5625], ["Si", 0.5002, 0.3338, 0.5621], ["Si", 0.6671, 0.6663, 0.5617], ["Si", 0.8333, 0.0002, 0.5614], ["Si", 0.6665, 0.1664, 0.5626], ["Si", 0.8333, 0.5002, 0.5617], ["Si", 0.0, 0.8333, 0.562], ["Si", 0.9991, 0.3323, 0.5621], ["C", 0.1667, 0.5, 0.5478], ["C", 0.3333, 0.8333, 0.5478], ["C", 0.1667, 1.0, 0.5478], ["C", 0.3333, 0.3333, 0.5478], ["C", 0.5, 0.6667, 0.5478], ["C", 0.5, 0.1667, 0.5478], ["C", 0.6667, 0.5, 0.5478], ["C", 0.8333, 0.8333, 0.5478], ["C", 0.6667, 1.0, 0.5478], ["C", 0.8333, 0.3333, 0.5478], ["C", 0.0, 0.6667, 0.5478], ["C", 0.0, 0.1667, 0.5478], ["Si", 0.1667, 0.5, 0.505], ["Si", 0.3333, 0.8333, 0.505], ["Si", 0.1667, 1.0, 0.505], ["Si", 0.3333, 0.3333, 0.505], ["Si", 0.5, 0.6667, 0.505], ["Si", 0.5, 0.1667, 0.505], ["Si", 0.6667, 0.5, 0.505], ["Si", 0.8333, 0.8333, 0.505], ["Si", 0.6667, 1.0, 0.505], ["Si", 0.8333, 0.3333, 0.505], ["Si", 0.0, 0.6667, 0.505], ["Si", 0.0, 0.1667, 0.505], ["C", 0.1667, 0.6667, 0.4908], ["C", 0.3333, 0.0, 0.4908], ["C", 0.1667, 0.1667, 0.4908], ["C", 0.3333, 0.5, 0.4908], ["C", 0.5, 0.8333, 0.4908], ["C", 0.5, 0.3333, 0.4908], ["C", 0.6667, 0.6667, 0.4908], ["C", 0.8333, 0.0, 0.4908], ["C", 0.6667, 0.1667, 0.4908], ["C", 0.8333, 0.5, 0.4908], ["C", 0.0, 0.8333, 0.4908], ["C", 0.0, 0.3333, 0.4908], ["Si", 0.1667, 0.6667, 0.4482], ["Si", 0.3333, 0.0, 0.4482], ["Si", 0.1667, 0.1667, 0.4482], ["Si", 0.3333, 0.5, 0.4482], ["Si", 0.5, 0.8333, 0.4482], ["Si", 0.5, 0.3333, 0.4482], ["Si", 0.6667, 0.6667, 0.4482], ["Si", 0.8333, 0.0, 0.4482], ["Si", 0.6667, 0.1667, 0.4482], ["Si", 0.8333, 0.5, 0.4482], ["Si", 0.0, 0.8333, 0.4482], ["Si", 0.0, 0.3333, 0.4482], ["C", 1.0, 0.5, 0.4341], ["C", 0.1667, 0.8333, 0.4341], ["C", 0.0, 0.0, 0.4341], ["C", 0.1667, 0.3333, 0.4341], ["C", 0.3333, 0.6667, 0.4341], ["C", 0.3333, 0.1667, 0.4341], ["C", 0.5, 0.5, 0.4341], ["C", 0.6667, 0.8333, 0.4341], ["C", 0.5, 1.0, 0.4341], ["C", 0.6667, 0.3333, 0.4341], ["C", 0.8333, 0.6667, 0.4341], ["C", 0.8333, 0.1667, 0.4341], ["Si", 1.0, 0.5, 0.3913], ["Si", 0.1667, 0.8333, 0.3913], ["Si", 0.0, 0.0, 0.3913], ["Si", 0.1667, 0.3333, 0.3913], ["Si", 0.3333, 0.6667, 0.3913], ["Si", 0.3333, 0.1667, 0.3913], ["Si", 0.5, 0.5, 0.3913], ["Si", 0.6667, 0.8333, 0.3913], ["Si", 0.5, 1.0, 0.3913], ["Si", 0.6667, 0.3333, 0.3913], ["Si", 0.8333, 0.6667, 0.3913], ["Si", 0.8333, 0.1667, 0.3913], ["C", 0.1667, 0.6667, 0.3771], ["C", 0.3333, 0.0, 0.3771], ["C", 0.1667, 0.1667, 0.3771], ["C", 0.3333, 0.5, 0.3771], ["C", 0.5, 0.8333, 0.3771], ["C", 0.5, 0.3333, 0.3771], ["C", 0.6667, 0.6667, 0.3771], ["C", 0.8333, 0.0, 0.3771], ["C", 0.6667, 0.1667, 0.3771], ["C", 0.8333, 0.5, 0.3771], ["C", 0.0, 0.8333, 0.3771], ["C", 0.0, 0.3333, 0.3771], ["H", 0.1667, 0.6667, 0.3529], ["H", 0.3333, 0.0, 0.3529], ["H", 0.1667, 0.1667, 0.3529], ["H", 0.3333, 0.5, 0.3529], ["H", 0.5, 0.8333, 0.3529], ["H", 0.5, 0.3333, 0.3529], ["H", 0.6667, 0.6667, 0.3529], ["H", 0.8333, 0.0, 0.3529], ["H", 0.6667, 0.1667, 0.3529], ["H", 0.8333, 0.5, 0.3529], ["H", 0.0, 0.8333, 0.3529], ["H", 0.0, 0.3333, 0.3529], ["Si", 0.0033, 0.5095, 0.9979], ["Si", 0.1695, 0.8434, 0.9985], ["Si", 0.9915, 0.0004, 0.9974], ["Si", 0.1673, 0.3421, 0.999], ["Si", 0.3362, 0.6765, 0.9993], ["Si", 0.3365, 0.1702, 0.0014], ["Si", 0.5036, 0.4992, 0.9989], ["Si", 0.6637, 0.8335, 0.9977], ["Si", 0.5032, 0.0047, 0.0017], ["Si", 0.671, 0.3322, 0.0015], ["Si", 0.833, 0.67, 0.999], ["Si", 0.8334, 0.1702, 0.0008], ["C", 0.1683, 0.6736, 0.0133], ["C", 0.335, 0.0043, 0.0147], ["C", 0.1649, 0.1693, 0.0121], ["C", 0.3376, 0.5058, 0.0125], ["C", 0.5021, 0.8366, 0.0142], ["C", 0.5029, 0.3357, 0.0144], ["C", 0.6658, 0.6681, 0.0129], ["C", 0.8298, 0.0006, 0.0135], ["C", 0.6691, 0.1678, 0.016], ["C", 0.8355, 0.5044, 0.0136], ["C", 0.9993, 0.8379, 0.0129], ["C", 0.0005, 0.3398, 0.0133], ["Si", 0.1667, 0.6678, 0.0563], ["Si", 0.3331, 0.0003, 0.0571], ["Si", 0.1656, 0.1666, 0.056], ["Si", 0.3343, 0.5012, 0.0562], ["Si", 0.5006, 0.8336, 0.0568], ["Si", 0.5005, 0.3341, 0.0571], ["Si", 0.6664, 0.667, 0.0563], ["Si", 0.8325, 0.9996, 0.0564], ["Si", 0.6673, 0.1667, 0.0577], ["Si", 0.8345, 0.5013, 0.0565], ["Si", 0.9999, 0.8343, 0.0561], ["Si", 0.0002, 0.3349, 0.0564], ["C", 0.1667, 0.5, 0.0709], ["C", 0.3333, 0.8333, 0.0709], ["C", 0.1667, 1.0, 0.0709], ["C", 0.3333, 0.3333, 0.0709], ["C", 0.5, 0.6667, 0.0709], ["C", 0.5, 0.1667, 0.0709], ["C", 0.6667, 0.5, 0.0709], ["C", 0.8333, 0.8333, 0.0709], ["C", 0.6667, 1.0, 0.0709], ["C", 0.8333, 0.3333, 0.0709], ["C", 0.0, 0.6667, 0.0709], ["C", 0.0, 0.1667, 0.0709], ["Si", 0.1667, 0.5, 0.1137], ["Si", 0.3333, 0.8333, 0.1137], ["Si", 0.1667, 1.0, 0.1137], ["Si", 0.3333, 0.3333, 0.1137], ["Si", 0.5, 0.6667, 0.1137], ["Si", 0.5, 0.1667, 0.1137], ["Si", 0.6667, 0.5, 0.1137], ["Si", 0.8333, 0.8333, 0.1137], ["Si", 0.6667, 1.0, 0.1137], ["Si", 0.8333, 0.3333, 0.1137], ["Si", 0.0, 0.6667, 0.1137], ["Si", 0.0, 0.1667, 0.1137], ["C", 0.1667, 0.6667, 0.1279], ["C", 0.3333, 0.0, 0.1279], ["C", 0.1667, 0.1667, 0.1279], ["C", 0.3333, 0.5, 0.1279], ["C", 0.5, 0.8333, 0.1279], ["C", 0.5, 0.3333, 0.1279], ["C", 0.6667, 0.6667, 0.1279], ["C", 0.8333, 0.0, 0.1279], ["C", 0.6667, 0.1667, 0.1279], ["C", 0.8333, 0.5, 0.1279], ["C", 0.0, 0.8333, 0.1279], ["C", 0.0, 0.3333, 0.1279], ["Si", 0.1667, 0.6667, 0.1705], ["Si", 0.3333, 0.0, 0.1705], ["Si", 0.1667, 0.1667, 0.1705], ["Si", 0.3333, 0.5, 0.1705], ["Si", 0.5, 0.8333, 0.1705], ["Si", 0.5, 0.3333, 0.1705], ["Si", 0.6667, 0.6667, 0.1705], ["Si", 0.8333, 0.0, 0.1705], ["Si", 0.6667, 0.1667, 0.1705], ["Si", 0.8333, 0.5, 0.1705], ["Si", 0.0, 0.8333, 0.1705], ["Si", 0.0, 0.3333, 0.1705], ["C", 1.0, 0.5, 0.1846], ["C", 0.1667, 0.8333, 0.1846], ["C", 0.0, 0.0, 0.1846], ["C", 0.1667, 0.3333, 0.1846], ["C", 0.3333, 0.6667, 0.1846], ["C", 0.3333, 0.1667, 0.1846], ["C", 0.5, 0.5, 0.1846], ["C", 0.6667, 0.8333, 0.1846], ["C", 0.5, 1.0, 0.1846], ["C", 0.6667, 0.3333, 0.1846], ["C", 0.8333, 0.6667, 0.1846], ["C", 0.8333, 0.1667, 0.1846], ["Si", 1.0, 0.5, 0.2274], ["Si", 0.1667, 0.8333, 0.2274], ["Si", 0.0, 0.0, 0.2274], ["Si", 0.1667, 0.3333, 0.2274], ["Si", 0.3333, 0.6667, 0.2274], ["Si", 0.3333, 0.1667, 0.2274], ["Si", 0.5, 0.5, 0.2274], ["Si", 0.6667, 0.8333, 0.2274], ["Si", 0.5, 1.0, 0.2274], ["Si", 0.6667, 0.3333, 0.2274], ["Si", 0.8333, 0.6667, 0.2274], ["Si", 0.8333, 0.1667, 0.2274], ["C", 0.1667, 0.6667, 0.2416], ["C", 0.3333, 0.0, 0.2416], ["C", 0.1667, 0.1667, 0.2416], ["C", 0.3333, 0.5, 0.2416], ["C", 0.5, 0.8333, 0.2416], ["C", 0.5, 0.3333, 0.2416], ["C", 0.6667, 0.6667, 0.2416], ["C", 0.8333, 0.0, 0.2416], ["C", 0.6667, 0.1667, 0.2416], ["C", 0.8333, 0.5, 0.2416], ["C", 0.0, 0.8333, 0.2416], ["C", 0.0, 0.3333, 0.2416], ["H", 0.1667, 0.6667, 0.2658], ["H", 0.3333, 0.0, 0.2658], ["H", 0.1667, 0.1667, 0.2658], ["H", 0.3333, 0.5, 0.2658], ["H", 0.5, 0.8333, 0.2658], ["H", 0.5, 0.3333, 0.2658], ["H", 0.6667, 0.6667, 0.2658], ["H", 0.8333, 0.0, 0.2658], ["H", 0.6667, 0.1667, 0.2658], ["H", 0.8333, 0.5, 0.2658], ["H", 0.0, 0.8333, 0.2658], ["H", 0.0, 0.3333, 0.2658], ["O", 0.3303, 0.022, 0.7071], ["Zr", 0.4121, 0.7882, 0.8143], ["O", 0.8262, 0.1288, 0.6561], ["Zr", 0.3183, 0.3932, 0.6883], ["O", 0.6378, 0.2665, 0.8511], ["Zr", 0.3156, 0.8187, 0.6878], ["N", 0.1725, 0.2184, 0.8984], ["O", 0.1733, 0.3507, 0.7602], ["N", 0.0094, 0.5229, 0.958], ["O", 0.8292, 0.1722, 0.9631], ["O", 0.4469, 0.8706, 0.7256], ["O", 0.4454, 0.2149, 0.7692], ["Zr", 0.5083, 0.7181, 0.7412], ["O", 0.7018, 0.3974, 0.7908], ["N", 0.3307, 0.1886, 0.6587], ["N", 0.4223, 0.1016, 0.9038], ["Zr", 0.3078, 0.166, 0.8739], ["Zr", 0.6686, 0.6091, 0.6864], ["N", 0.9064, 0.1312, 0.772], ["N", 0.7978, 0.569, 0.7196], ["O", 0.3397, 0.693, 0.9621], ["O", 0.1033, 0.9879, 0.8532], ["N", 0.1709, 0.3538, 0.9601], ["O", 0.6133, 0.2212, 0.7257], ["O", 0.2789, 0.6722, 0.8479], ["Zr", 0.3692, 0.5125, 0.8636], ["O", 0.4988, 0.6476, 0.8289], ["O", 0.8142, 0.885, 0.825], ["Zr", 0.0022, 0.2379, 0.878], ["O", 0.2031, 0.7203, 0.9111], ["O", 0.6746, 0.342, 0.6561], ["N", 0.9739, 0.9372, 0.7161], ["O", 0.6345, 0.1066, 0.7761], ["O", 0.0868, 0.7537, 0.8213], ["Zr", 0.0859, 0.119, 0.7523], ["O", 0.8369, 0.6541, 0.6566], ["O", 0.3229, 0.6727, 0.774], ["O", 0.5184, 0.4858, 0.9601], ["Zr", 0.9728, 0.7702, 0.739], ["N", 0.5064, 0.3962, 0.706], ["Zr", 0.8143, 0.9672, 0.6861], ["Zr", 0.7982, 0.0059, 0.9336], ["O", 0.9962, 0.0018, 0.6547], ["O", 0.3265, 0.5581, 0.7161], ["N", 0.4651, 0.386, 0.8691], ["O", 0.0063, 0.5067, 0.6536], ["Zr", 0.5793, 0.6536, 0.9289], ["O", 0.9046, 0.492, 0.8489], ["Zr", 0.094, 0.6258, 0.8708], ["Zr", 0.1525, 0.5273, 0.7486], ["Zr", 0.7538, 0.0242, 0.8076], ["O", 0.5037, 0.0079, 0.9651], ["O", 0.6095, 0.8306, 0.7833], ["Zr", 0.8067, 0.2189, 0.7453], ["O", 0.7729, 0.0786, 0.7158], ["O", 0.5368, 0.9114, 0.9063], ["N", 0.6748, 0.3117, 0.9636], ["Zr", 0.5522, 0.1833, 0.8107], ["O", 0.4918, 0.5141, 0.6551], ["N", 0.3913, 0.5826, 0.9065], ["N", 0.177, 0.8593, 0.9594], ["N", 0.975, 0.0105, 0.9579], ["Zr", 0.8922, 0.8376, 0.8666], ["O", 0.3452, 0.1809, 0.9634], ["O", 0.7063, 0.6804, 0.8928], ["O", 0.361, 0.943, 0.7927], ["O", 0.835, 0.6734, 0.9617], ["Zr", 0.512, 0.2143, 0.6839], ["O", 0.1775, 0.3509, 0.6551], ["Zr", 0.94, 0.5314, 0.693], ["O", 0.3317, 0.6941, 0.6565], ["O", 0.8838, 0.9854, 0.8919], ["Zr", 0.1548, 0.0245, 0.6842], ["Zr", 0.4199, 0.0315, 0.75], ["O", 0.9846, 0.7308, 0.8893], ["Zr", 0.1665, 0.176, 0.9435], ["N", 0.6613, 0.7653, 0.7107], ["Zr", 0.6874, 0.4674, 0.8691], ["Zr", 0.1784, 0.9709, 0.81], ["Zr", 0.3703, 0.9083, 0.9318], ["Zr", 0.6777, 0.6889, 0.8029], ["O", 0.3592, 0.127, 0.8306], ["N", 0.1134, 0.6983, 0.7158], ["N", 0.0075, 0.4547, 0.7847], ["Zr", 0.8452, 0.3421, 0.9325], ["O", 0.5621, 0.5686, 0.7651], ["O", 0.9024, 0.1874, 0.8347], ["O", 0.4836, 0.0094, 0.6589], ["O", 0.1737, 0.8564, 0.6574], ["O", 0.8672, 0.7063, 0.7794], ["Zr", 0.6051, 0.4138, 0.7477], ["Zr", 0.538, 0.3114, 0.9357], ["O", 0.1338, 0.1355, 0.7973], ["O", 0.6859, 0.8196, 0.6541], ["Zr", 0.2065, 0.5277, 0.9321], ["O", 0.1918, 0.2044, 0.7111], ["N", 0.6575, 0.8266, 0.9582], ["Zr", 0.0076, 0.7045, 0.937], ["N", 0.8002, 0.1728, 0.9013], ["N", 0.5718, 0.9938, 0.834], ["O", 0.156, 0.9557, 0.7611], ["O", 0.9636, 0.392, 0.7199], ["Zr", 0.0687, 0.305, 0.8028], ["O", 0.7723, 0.6327, 0.8364], ["Zr", 0.6026, 0.084, 0.8794], ["N", 0.7277, 0.4203, 0.9101], ["O", 0.1776, 0.3669, 0.8433], ["N", 0.0527, 0.4395, 0.896], ["Zr", 0.911, 0.5595, 0.8069]]}, "structure_after_r2scan": {"lattice_angstrom": [[9.228, 5.328, 0.0], [-9.228, 5.328, 0.0], [0.0, 0.0, 44.293]], "sites_fractional": [["Si", 0.9994, 0.4979, 0.6176], ["Si", 0.1653, 0.8328, 0.619], ["Si", 0.9961, 0.998, 0.617], ["Si", 0.1639, 0.333, 0.6187], ["Si", 0.3318, 0.6671, 0.619], ["Si", 0.3306, 0.1675, 0.62], ["Si", 0.4968, 0.4993, 0.6182], ["Si", 0.6649, 0.8293, 0.6174], ["Si", 0.4966, 0.9982, 0.6206], ["Si", 0.6683, 0.333, 0.6191], ["Si", 0.8317, 0.6631, 0.6189], ["Si", 0.8309, 0.1572, 0.6212], ["C", 0.1659, 0.6671, 0.6046], ["C", 0.3317, 0.0001, 0.6054], ["C", 0.1646, 0.1659, 0.6047], ["C", 0.3313, 0.5003, 0.6047], ["C", 0.4986, 0.8335, 0.6052], ["C", 0.4996, 0.3325, 0.6054], ["C", 0.6651, 0.6629, 0.6042], ["C", 0.8309, 0.9961, 0.6035], ["C", 0.6656, 0.1639, 0.6064], ["C", 0.8325, 0.4982, 0.6044], ["C", 0.9985, 0.8311, 0.605], ["C", 0.9958, 0.3286, 0.6052], ["Si", 0.1668, 0.6671, 0.5619], ["Si", 0.3332, 0.0002, 0.5624], ["Si", 0.1665, 0.1666, 0.562], ["Si", 0.3329, 0.5004, 0.562], ["Si", 0.4996, 0.8337, 0.5622], ["Si", 0.4999, 0.3329, 0.5623], ["Si", 0.6665, 0.6657, 0.5618], ["Si", 0.833, 0.9997, 0.5616], ["Si", 0.6665, 0.1659, 0.5628], ["Si", 0.8327, 0.4994, 0.5618], ["Si", 0.9997, 0.8326, 0.562], ["Si", 0.9987, 0.3316, 0.5623], ["C", 0.1667, 0.5, 0.5478], ["C", 0.3333, 0.8333, 0.5478], ["C", 0.1667, 1.0, 0.5478], ["C", 0.3333, 0.3333, 0.5478], ["C", 0.5, 0.6667, 0.5478], ["C", 0.5, 0.1667, 0.5478], ["C", 0.6667, 0.5, 0.5478], ["C", 0.8333, 0.8333, 0.5478], ["C", 0.6667, 1.0, 0.5478], ["C", 0.8333, 0.3333, 0.5478], ["C", 0.0, 0.6667, 0.5478], ["C", 0.0, 0.1667, 0.5478], ["Si", 0.1667, 0.5, 0.505], ["Si", 0.3333, 0.8333, 0.505], ["Si", 0.1667, 1.0, 0.505], ["Si", 0.3333, 0.3333, 0.505], ["Si", 0.5, 0.6667, 0.505], ["Si", 0.5, 0.1667, 0.505], ["Si", 0.6667, 0.5, 0.505], ["Si", 0.8333, 0.8333, 0.505], ["Si", 0.6667, 1.0, 0.505], ["Si", 0.8333, 0.3333, 0.505], ["Si", 0.0, 0.6667, 0.505], ["Si", 0.0, 0.1667, 0.505], ["C", 0.1667, 0.6667, 0.4908], ["C", 0.3333, 0.0, 0.4908], ["C", 0.1667, 0.1667, 0.4908], ["C", 0.3333, 0.5, 0.4908], ["C", 0.5, 0.8333, 0.4908], ["C", 0.5, 0.3333, 0.4908], ["C", 0.6667, 0.6667, 0.4908], ["C", 0.8333, 0.0, 0.4908], ["C", 0.6667, 0.1667, 0.4908], ["C", 0.8333, 0.5, 0.4908], ["C", 0.0, 0.8333, 0.4908], ["C", 0.0, 0.3333, 0.4908], ["Si", 0.1667, 0.6667, 0.4482], ["Si", 0.3333, 0.0, 0.4482], ["Si", 0.1667, 0.1667, 0.4482], ["Si", 0.3333, 0.5, 0.4482], ["Si", 0.5, 0.8333, 0.4482], ["Si", 0.5, 0.3333, 0.4482], ["Si", 0.6667, 0.6667, 0.4482], ["Si", 0.8333, 0.0, 0.4482], ["Si", 0.6667, 0.1667, 0.4482], ["Si", 0.8333, 0.5, 0.4482], ["Si", 0.0, 0.8333, 0.4482], ["Si", 0.0, 0.3333, 0.4482], ["C", 1.0, 0.5, 0.4341], ["C", 0.1667, 0.8333, 0.4341], ["C", 0.0, 0.0, 0.4341], ["C", 0.1667, 0.3333, 0.4341], ["C", 0.3333, 0.6667, 0.4341], ["C", 0.3333, 0.1667, 0.4341], ["C", 0.5, 0.5, 0.4341], ["C", 0.6667, 0.8333, 0.4341], ["C", 0.5, 1.0, 0.4341], ["C", 0.6667, 0.3333, 0.4341], ["C", 0.8333, 0.6667, 0.4341], ["C", 0.8333, 0.1667, 0.4341], ["Si", 1.0, 0.5, 0.3913], ["Si", 0.1667, 0.8333, 0.3913], ["Si", 0.0, 0.0, 0.3913], ["Si", 0.1667, 0.3333, 0.3913], ["Si", 0.3333, 0.6667, 0.3913], ["Si", 0.3333, 0.1667, 0.3913], ["Si", 0.5, 0.5, 0.3913], ["Si", 0.6667, 0.8333, 0.3913], ["Si", 0.5, 1.0, 0.3913], ["Si", 0.6667, 0.3333, 0.3913], ["Si", 0.8333, 0.6667, 0.3913], ["Si", 0.8333, 0.1667, 0.3913], ["C", 0.1667, 0.6667, 0.3771], ["C", 0.3333, 0.0, 0.3771], ["C", 0.1667, 0.1667, 0.3771], ["C", 0.3333, 0.5, 0.3771], ["C", 0.5, 0.8333, 0.3771], ["C", 0.5, 0.3333, 0.3771], ["C", 0.6667, 0.6667, 0.3771], ["C", 0.8333, 0.0, 0.3771], ["C", 0.6667, 0.1667, 0.3771], ["C", 0.8333, 0.5, 0.3771], ["C", 0.0, 0.8333, 0.3771], ["C", 0.0, 0.3333, 0.3771], ["H", 0.1667, 0.6667, 0.3529], ["H", 0.3333, 0.0, 0.3529], ["H", 0.1667, 0.1667, 0.3529], ["H", 0.3333, 0.5, 0.3529], ["H", 0.5, 0.8333, 0.3529], ["H", 0.5, 0.3333, 0.3529], ["H", 0.6667, 0.6667, 0.3529], ["H", 0.8333, 0.0, 0.3529], ["H", 0.6667, 0.1667, 0.3529], ["H", 0.8333, 0.5, 0.3529], ["H", 0.0, 0.8333, 0.3529], ["H", 0.0, 0.3333, 0.3529], ["Si", 0.0001, 0.5025, 0.9979], ["Si", 0.168, 0.8383, 0.9986], ["Si", 0.9947, 0.9986, 0.9987], ["Si", 0.1669, 0.3371, 0.9994], ["Si", 0.3365, 0.6714, 0.9988], ["Si", 0.3403, 0.1707, 0.0009], ["Si", 0.5051, 0.5039, 0.9992], ["Si", 0.6665, 0.8341, 0.9994], ["Si", 0.5018, 0.0012, 0.0011], ["Si", 0.67, 0.3319, 0.0015], ["Si", 0.8338, 0.6676, 0.0002], ["Si", 0.8332, 0.1675, 0.001], ["C", 0.1682, 0.6693, 0.0127], ["C", 0.3348, 0.0026, 0.0142], ["C", 0.168, 0.1675, 0.0126], ["C", 0.3366, 0.5035, 0.0128], ["C", 0.5006, 0.8339, 0.0143], ["C", 0.5035, 0.3373, 0.0143], ["C", 0.668, 0.6683, 0.014], ["C", 0.8326, 0.001, 0.0144], ["C", 0.6677, 0.1658, 0.0154], ["C", 0.8354, 0.5017, 0.0142], ["C", 0.0004, 0.8356, 0.0136], ["C", 0.0004, 0.3361, 0.0136], ["Si", 0.1667, 0.6669, 0.056], ["Si", 0.333, 1.0, 0.0568], ["Si", 0.1665, 0.1663, 0.0562], ["Si", 0.3341, 0.5009, 0.0562], ["Si", 0.4999, 0.833, 0.0567], ["Si", 0.5006, 0.3344, 0.057], ["Si", 0.6667, 0.6668, 0.0566], ["Si", 0.833, 0.9998, 0.0568], ["Si", 0.6669, 0.1661, 0.0574], ["Si", 0.8342, 0.5004, 0.0567], ["Si", 0.0001, 0.8339, 0.0564], ["Si", 1.0, 0.3342, 0.0565], ["C", 0.1667, 0.5, 0.0709], ["C", 0.3333, 0.8333, 0.0709], ["C", 0.1667, 1.0, 0.0709], ["C", 0.3333, 0.3333, 0.0709], ["C", 0.5, 0.6667, 0.0709], ["C", 0.5, 0.1667, 0.0709], ["C", 0.6667, 0.5, 0.0709], ["C", 0.8333, 0.8333, 0.0709], ["C", 0.6667, 1.0, 0.0709], ["C", 0.8333, 0.3333, 0.0709], ["C", 0.0, 0.6667, 0.0709], ["C", 0.0, 0.1667, 0.0709], ["Si", 0.1667, 0.5, 0.1137], ["Si", 0.3333, 0.8333, 0.1137], ["Si", 0.1667, 1.0, 0.1137], ["Si", 0.3333, 0.3333, 0.1137], ["Si", 0.5, 0.6667, 0.1137], ["Si", 0.5, 0.1667, 0.1137], ["Si", 0.6667, 0.5, 0.1137], ["Si", 0.8333, 0.8333, 0.1137], ["Si", 0.6667, 1.0, 0.1137], ["Si", 0.8333, 0.3333, 0.1137], ["Si", 0.0, 0.6667, 0.1137], ["Si", 0.0, 0.1667, 0.1137], ["C", 0.1667, 0.6667, 0.1279], ["C", 0.3333, 0.0, 0.1279], ["C", 0.1667, 0.1667, 0.1279], ["C", 0.3333, 0.5, 0.1279], ["C", 0.5, 0.8333, 0.1279], ["C", 0.5, 0.3333, 0.1279], ["C", 0.6667, 0.6667, 0.1279], ["C", 0.8333, 0.0, 0.1279], ["C", 0.6667, 0.1667, 0.1279], ["C", 0.8333, 0.5, 0.1279], ["C", 0.0, 0.8333, 0.1279], ["C", 0.0, 0.3333, 0.1279], ["Si", 0.1667, 0.6667, 0.1705], ["Si", 0.3333, 0.0, 0.1705], ["Si", 0.1667, 0.1667, 0.1705], ["Si", 0.3333, 0.5, 0.1705], ["Si", 0.5, 0.8333, 0.1705], ["Si", 0.5, 0.3333, 0.1705], ["Si", 0.6667, 0.6667, 0.1705], ["Si", 0.8333, 0.0, 0.1705], ["Si", 0.6667, 0.1667, 0.1705], ["Si", 0.8333, 0.5, 0.1705], ["Si", 0.0, 0.8333, 0.1705], ["Si", 0.0, 0.3333, 0.1705], ["C", 1.0, 0.5, 0.1846], ["C", 0.1667, 0.8333, 0.1846], ["C", 0.0, 0.0, 0.1846], ["C", 0.1667, 0.3333, 0.1846], ["C", 0.3333, 0.6667, 0.1846], ["C", 0.3333, 0.1667, 0.1846], ["C", 0.5, 0.5, 0.1846], ["C", 0.6667, 0.8333, 0.1846], ["C", 0.5, 1.0, 0.1846], ["C", 0.6667, 0.3333, 0.1846], ["C", 0.8333, 0.6667, 0.1846], ["C", 0.8333, 0.1667, 0.1846], ["Si", 1.0, 0.5, 0.2274], ["Si", 0.1667, 0.8333, 0.2274], ["Si", 0.0, 0.0, 0.2274], ["Si", 0.1667, 0.3333, 0.2274], ["Si", 0.3333, 0.6667, 0.2274], ["Si", 0.3333, 0.1667, 0.2274], ["Si", 0.5, 0.5, 0.2274], ["Si", 0.6667, 0.8333, 0.2274], ["Si", 0.5, 1.0, 0.2274], ["Si", 0.6667, 0.3333, 0.2274], ["Si", 0.8333, 0.6667, 0.2274], ["Si", 0.8333, 0.1667, 0.2274], ["C", 0.1667, 0.6667, 0.2416], ["C", 0.3333, 0.0, 0.2416], ["C", 0.1667, 0.1667, 0.2416], ["C", 0.3333, 0.5, 0.2416], ["C", 0.5, 0.8333, 0.2416], ["C", 0.5, 0.3333, 0.2416], ["C", 0.6667, 0.6667, 0.2416], ["C", 0.8333, 0.0, 0.2416], ["C", 0.6667, 0.1667, 0.2416], ["C", 0.8333, 0.5, 0.2416], ["C", 0.0, 0.8333, 0.2416], ["C", 0.0, 0.3333, 0.2416], ["H", 0.1667, 0.6667, 0.2658], ["H", 0.3333, 0.0, 0.2658], ["H", 0.1667, 0.1667, 0.2658], ["H", 0.3333, 0.5, 0.2658], ["H", 0.5, 0.8333, 0.2658], ["H", 0.5, 0.3333, 0.2658], ["H", 0.6667, 0.6667, 0.2658], ["H", 0.8333, 0.0, 0.2658], ["H", 0.6667, 0.1667, 0.2658], ["H", 0.8333, 0.5, 0.2658], ["H", 0.0, 0.8333, 0.2658], ["H", 0.0, 0.3333, 0.2658], ["O", 0.3181, 0.9938, 0.707], ["Zr", 0.3972, 0.745, 0.8147], ["O", 0.8266, 0.1249, 0.6571], ["Zr", 0.3139, 0.364, 0.6872], ["O", 0.6255, 0.2132, 0.8514], ["Zr", 0.3012, 0.7927, 0.6875], ["N", 0.1652, 0.1929, 0.898], ["O", 0.1697, 0.3152, 0.7622], ["N", 0.9987, 0.5054, 0.9581], ["O", 0.8281, 0.1656, 0.9634], ["O", 0.4315, 0.8363, 0.7256], ["O", 0.434, 0.1778, 0.7697], ["Zr", 0.5039, 0.687, 0.7406], ["O", 0.6839, 0.365, 0.7943], ["N", 0.3268, 0.1742, 0.6595], ["N", 0.4038, 0.0469, 0.9], ["Zr", 0.2918, 0.1227, 0.874], ["Zr", 0.6657, 0.5746, 0.6872], ["N", 0.8964, 0.0938, 0.7712], ["N", 0.7927, 0.5312, 0.7203], ["O", 0.3429, 0.6778, 0.9606], ["O", 0.0879, 0.9509, 0.8536], ["N", 0.1677, 0.3413, 0.9607], ["O", 0.602, 0.1889, 0.7259], ["O", 0.2666, 0.6391, 0.8491], ["Zr", 0.3552, 0.4663, 0.8637], ["O", 0.4819, 0.6044, 0.8286], ["O", 0.7973, 0.8464, 0.8258], ["Zr", 0.9864, 0.2063, 0.8774], ["O", 0.1872, 0.6945, 0.9108], ["O", 0.6702, 0.3338, 0.6571], ["N", 0.971, 0.9113, 0.7162], ["O", 0.6282, 0.0735, 0.777], ["O", 0.0753, 0.7124, 0.8237], ["Zr", 0.0795, 0.0854, 0.7521], ["O", 0.8283, 0.6541, 0.6561], ["O", 0.3132, 0.6363, 0.774], ["O", 0.5195, 0.5055, 0.9609], ["Zr", 0.9619, 0.736, 0.7386], ["N", 0.5001, 0.3671, 0.7069], ["Zr", 0.805, 0.9452, 0.6849], ["Zr", 0.8083, 0.9957, 0.9358], ["O", 0.9912, 0.9915, 0.6548], ["O", 0.3213, 0.5233, 0.7171], ["N", 0.4554, 0.3444, 0.8687], ["O", 0.0045, 0.5024, 0.654], ["Zr", 0.5432, 0.6824, 0.9267], ["O", 0.8923, 0.4526, 0.8478], ["Zr", 0.0796, 0.6006, 0.8699], ["Zr", 0.1492, 0.4887, 0.7487], ["Zr", 0.741, 0.9854, 0.8067], ["O", 0.4961, 0.998, 0.9644], ["O", 0.5998, 0.7916, 0.7832], ["Zr", 0.7941, 0.1803, 0.7451], ["O", 0.7466, 0.0358, 0.7157], ["O", 0.5221, 0.8579, 0.9087], ["N", 0.6712, 0.3177, 0.9633], ["Zr", 0.5348, 0.1371, 0.8107], ["O", 0.4902, 0.4991, 0.6557], ["N", 0.3592, 0.5325, 0.9058], ["N", 0.17, 0.8434, 0.9594], ["N", 0.9833, 0.0066, 0.9594], ["Zr", 0.8691, 0.8076, 0.8684], ["O", 0.3555, 0.1869, 0.9627], ["O", 0.6883, 0.6956, 0.8972], ["O", 0.3496, 0.9058, 0.793], ["O", 0.8399, 0.6666, 0.9632], ["Zr", 0.5074, 0.1872, 0.6837], ["O", 0.173, 0.3394, 0.6554], ["Zr", 0.9323, 0.4875, 0.6947], ["O", 0.3284, 0.6792, 0.6562], ["O", 0.8863, 0.9763, 0.892], ["Zr", 0.1451, 0.0026, 0.6837], ["Zr", 0.3978, 0.9909, 0.75], ["O", 0.9646, 0.7012, 0.8894], ["Zr", 0.1716, 0.1686, 0.9432], ["N", 0.6602, 0.7328, 0.7107], ["Zr", 0.6747, 0.4129, 0.8655], ["Zr", 0.161, 0.9297, 0.8108], ["Zr", 0.3547, 0.8835, 0.9331], ["Zr", 0.6641, 0.6484, 0.8038], ["O", 0.3433, 0.0846, 0.8307], ["N", 0.1036, 0.6625, 0.7163], ["N", 0.9961, 0.4155, 0.7843], ["Zr", 0.8289, 0.321, 0.9309], ["O", 0.553, 0.5337, 0.7651], ["O", 0.8879, 0.1473, 0.8343], ["O", 0.4806, 0.9982, 0.6584], ["O", 0.1686, 0.8419, 0.6572], ["O", 0.8627, 0.6734, 0.78], ["Zr", 0.5903, 0.3747, 0.7485], ["Zr", 0.5492, 0.3513, 0.9372], ["O", 0.1188, 0.0943, 0.7977], ["O", 0.6671, 0.8178, 0.6539], ["Zr", 0.1848, 0.501, 0.9316], ["O", 0.1848, 0.1804, 0.7113], ["N", 0.6641, 0.8309, 0.961], ["Zr", 0.9968, 0.6845, 0.9367], ["N", 0.7792, 0.1417, 0.9024], ["N", 0.5578, 0.9479, 0.8339], ["O", 0.1488, 0.9184, 0.7612], ["O", 0.9605, 0.3501, 0.7205], ["Zr", 0.0563, 0.2651, 0.8029], ["O", 0.7527, 0.5973, 0.8393], ["Zr", 0.5841, 0.0328, 0.8795], ["N", 0.7235, 0.413, 0.9088], ["O", 0.1592, 0.332, 0.8437], ["N", 0.0271, 0.4077, 0.8971], ["Zr", 0.902, 0.5211, 0.8058]]}, "definitions": "The barrier for holes is the channel's valence edge less the insulator's, and that for electrons is the insulator's conduction edge less the channel's. By our own rule, the glass's valence edge passes over one filled level for every 20 anions, which in oxides usually puts it 0.2 to 0.7 eV under the highest, and with nitrogen can put it further. Its conduction edge passes over up to as many empty levels that are spread over fewer than ten atoms.", "run_times": ["r²SCAN and HSE06 on the channel's crystal (8 atoms): 8 s on 16 vCPUs (Intel Xeon).", "melt, quench and vibrations of the glass with PET-MAD, 6 runs (104 atoms): 971 to 1,063 s each on 4 vCPUs (Intel Xeon).", "r²SCAN relaxation of the glass in the DFT code, 6 runs (104 atoms): 170 to 737 s each on 16 vCPUs (AMD EPYC, Intel Xeon).", "levels of the glass in the DFT code, once with HSE06 and twice with dielectric-dependent PBE0, 6 runs (104 atoms): 196 to 288 s each on 16 vCPUs (AMD EPYC).", "melt and quench of the insulator on the channel with PET-MAD, 10 runs (277 atoms): 1,264 to 1,665 s each on 16 vCPUs (AMD EPYC).", "r²SCAN relaxation of the stack in the DFT code, 10 runs (373 atoms): 171 to 679 s each on 16 vCPUs (AMD EPYC, Intel Xeon)."]}